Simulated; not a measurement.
{"formula": "LiMn2(PO4)2·2H2O", "space_group": "P1", "property": "electric field gradients and quadrupole couplings", "method": {"name": "r²SCAN+U (U = 1.7 eV on Mn)", "program": "dft", "known_error": "In our tests on 74 crystals, none a known magnet or with a U, 83 quadrupole couplings lay typically 10% from the measured ones, but small ones can be far off, and in four salts with nearly degenerate d orbitals Fe's Mössbauer splittings were mostly 1.6 to 3 times too large."}, "notes": ["The gradients are for atoms at rest. Vzz is the tensor's principal value of largest size. A coupling is the size of eQVzz/h, for the isotope's tabulated quadrupole moment Q (Stone, IAEA, INDC(NDS)-0833, 2021). A site's number counts its element's sites in the structure's order.", "The gradients are those of the magnetic state, whose order, uneven filling of the orbitals or slight distortion can give a site a gradient or an asymmetry that the structure's symmetry forbids. Where it makes a site's atoms differ, the largest is given. An NQR line leaves out the hyperfine field of that order, which would split it.", "Our tests had no ²H. Where water or a CH₃, NH₃ or NH₄ group turns, a measured coupling is an average, and can be far smaller.", "The remaining notes are on the crystal's structure and ground state.", "In our tests on oxides of divalent Mn or Ni, the gap in r²SCAN with a U was mostly too narrow, by up to 1.8 eV.", "r²SCAN+U can choose the wrong magnetic order, or give one to a crystal that really has none."], "caution": "Some of these results are doubtful; see the notes after them.", "structure": {"cell": {"a": 5.01, "b": 5.445, "c": 7.58, "alpha": 104.21, "beta": 104.46, "gamma": 98.65}, "sites": [["Li", "1a", 0.0006, 0.0072, 0.0023], ["Mn", "1a", 0.4184, 0.6218, 0.0834], ["Mn", "1a", 0.8947, 0.1088, 0.5772], ["H", "1a", 0.0165, 0.6363, 0.7595], ["H", "1a", 0.7956, 0.5593, 0.3802], ["H", "1a", 0.8312, 0.471, 0.8581], ["H", "1a", 0.9795, 0.7462, 0.2975], ["P", "1a", 0.3236, 0.1899, 0.3357], ["P", "1a", 0.4806, 0.0534, 0.8261], ["O", "1a", 0.012, 0.4992, 0.8216], ["O", "1a", 0.1486, 0.9767, 0.7633], ["O", "1a", 0.1977, 0.2545, 0.5023], ["O", "1a", 0.215, 0.8986, 0.221], ["O", "1a", 0.2316, 0.3402, 0.1942], ["O", "1a", 0.5815, 0.3475, 0.9157], ["O", "1a", 0.5887, 0.9652, 0.6518], ["O", "1a", 0.5951, 0.9089, 0.9674], ["O", "1a", 0.6515, 0.2626, 0.4168], ["O", "1a", 0.81, 0.7207, 0.3429]], "relaxed_in": "r²SCAN+U (U = 1.7 eV on Mn)", "starting_structure": "a calculated one from the Materials Project"}, "values": {"sites": {"Li": {"Vzz_1e21_V_per_m2": -0.138, "asymmetry": 0.56, "isotope": "7Li", "quadrupole_coupling_size_MHz": 0.133, "highest_NQR_line_MHz": 0.07}, "Mn1": {"Vzz_1e21_V_per_m2": 5.03, "asymmetry": 0.17, "Vzz_axis": "towards a neighbouring O", "isotope": "55Mn", "quadrupole_coupling_size_MHz": 40.1, "highest_NQR_line_MHz": 12.0}, "Mn2": {"Vzz_1e21_V_per_m2": -1.25, "asymmetry": 0.84, "Vzz_axis": "at 48° to its shortest bond (to O)", "isotope": "55Mn", "quadrupole_coupling_size_MHz": 10.0, "highest_NQR_line_MHz": 2.71}, "H1": {"Vzz_1e21_V_per_m2": 3.6, "asymmetry": 0.07, "isotope": "2H", "quadrupole_coupling_size_MHz": 0.249, "highest_NQR_line_MHz": 0.191}, "H2": {"Vzz_1e21_V_per_m2": 3.26, "asymmetry": 0.07, "isotope": "2H", "quadrupole_coupling_size_MHz": 0.225, "highest_NQR_line_MHz": 0.173}, "H3": {"Vzz_1e21_V_per_m2": 2.31, "asymmetry": 0.1, "isotope": "2H", "quadrupole_coupling_size_MHz": 0.16, "highest_NQR_line_MHz": 0.124}, "H4": {"Vzz_1e21_V_per_m2": 2.81, "asymmetry": 0.08, "isotope": "2H", "quadrupole_coupling_size_MHz": 0.194, "highest_NQR_line_MHz": 0.15}, "P1": {"Vzz_1e21_V_per_m2": -1.21, "asymmetry": 0.15}, "P2": {"Vzz_1e21_V_per_m2": -1.8, "asymmetry": 0.5}, "O1": {"Vzz_1e21_V_per_m2": 10.5, "asymmetry": 0.85, "isotope": "17O", "quadrupole_coupling_size_MHz": 6.5, "highest_NQR_line_MHz": 1.76}, "O2": {"Vzz_1e21_V_per_m2": 8.85, "asymmetry": 0.51, "isotope": "17O", "quadrupole_coupling_size_MHz": 5.48, "highest_NQR_line_MHz": 1.57}, "O3": {"Vzz_1e21_V_per_m2": 10.6, "asymmetry": 0.46, "isotope": "17O", "quadrupole_coupling_size_MHz": 6.58, "highest_NQR_line_MHz": 1.9}, "O4": {"Vzz_1e21_V_per_m2": 8.64, "asymmetry": 0.21, "isotope": "17O", "quadrupole_coupling_size_MHz": 5.35, "highest_NQR_line_MHz": 1.59}, "O5": {"Vzz_1e21_V_per_m2": 8.78, "asymmetry": 0.28, "isotope": "17O", "quadrupole_coupling_size_MHz": 5.44, "highest_NQR_line_MHz": 1.61}, "O6": {"Vzz_1e21_V_per_m2": 8.88, "asymmetry": 0.5, "isotope": "17O", "quadrupole_coupling_size_MHz": 5.5, "highest_NQR_line_MHz": 1.58}, "O7": {"Vzz_1e21_V_per_m2": 10.3, "asymmetry": 0.58, "isotope": "17O", "quadrupole_coupling_size_MHz": 6.4, "highest_NQR_line_MHz": 1.82}, "O8": {"Vzz_1e21_V_per_m2": 8.78, "asymmetry": 0.5, "isotope": "17O", "quadrupole_coupling_size_MHz": 5.44, "highest_NQR_line_MHz": 1.56}, "O9": {"Vzz_1e21_V_per_m2": 9.38, "asymmetry": 0.64, "isotope": "17O", "quadrupole_coupling_size_MHz": 5.8, "highest_NQR_line_MHz": 1.63}, "O10": {"Vzz_1e21_V_per_m2": -10.1, "asymmetry": 0.99, "isotope": "17O", "quadrupole_coupling_size_MHz": 6.22, "highest_NQR_line_MHz": 1.65}}}, "ground_state": {"method": "r²SCAN+U", "program": "dft", "energy_above_hull_meV_per_atom": 19, "magnetic_order": "antiferromagnetic"}, "notes_on_the_results": {"notes": ["By Löwdin's projections, Mn1's d orbitals hold 5.19 electrons, and dxy + dx²−y² − (dxz + dyz)/2 − dz² is +0.03, with z along the axis of Vzz; Mn2's d orbitals hold 4.96 electrons, and dxy + dx²−y² − (dxz + dyz)/2 − dz² is −0.13, with z along the axis of Vzz. These counts move charge from anions to cations, so they compare only between sites with like neighbours, and to about 0.03 electron. A positive imbalance makes Vzz more positive, but uneven p orbitals, which aren't counted, often outweigh it.", "Where the asymmetry is near 1, Vzz's sign and axis say little.", "The remaining notes are on the crystal's structure and ground state.", "The electrons with a U may settle in several states, and this is the lowest that a search found in this cell."]}, "run_times": {"this_property": ["r²SCAN+U single point with electric field gradients (38 atoms, 120 k-points, spin-polarised): 2.2 min on 16 vCPUs (Intel Xeon).", "r²SCAN+U single point (38 atoms, 120 k-points, spin-polarised): 3.7 min on 16 vCPUs (Intel Xeon).", "Together these used 95 vCPU-minutes."]}}